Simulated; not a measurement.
{"formula": "CaLa2Cu2O7", "space_group": "I4/mmm", "property": "electronic permittivity and Born charges", "method": {"name": "HSE06 perturbation theory, with the ions held, on the structure from r²SCAN, in its magnetic order and averaged over that order's domains", "program": "dft", "known_error": "In our tests of HSE06 on 15 magnetic insulators, beside four in which it gave no value or didn't finish, the electronic permittivity was typically 6% from the measured one, and no crystal's mean error was much over 10%, except in two compounds of Eu, whose values were 20 and 51% too high."}, "notes": ["The indices and the reflectance, at normal incidence, hold well below the gap and above the vibrations, and the polarisability is by Clausius and Mossotti's relation. A single permittivity is a mean over directions, and the single index and the reflectance follow from the mean electronic permittivity. The principal indices are listed lowest first, and the birefringence is their spread.", "Tensors have x along a and y in the plane of a and b, and a Born tensor is that of the atom at its site's listed position, with a row for each direction of the field. An element's sites are numbered in the structure's order.", "The structure's stability wasn't tested in HSE06.", "The remaining notes are on the crystal's structure and ground state.", "r²SCAN can choose the wrong magnetic order, or give one to a crystal that really has none."], "caution": "Some of these results are doubtful; see the notes after them.", "values": {"electronic_permittivity": 8.04, "refractive_index": 2.83, "principal_refractive_indices": [2.798, 2.798, 2.908], "birefringence": 0.11, "reflectance_below_the_gap": 0.229, "electronic_polarisability_Å3_per_formula_unit": 24.6, "electronic_permittivity_tensor": [[7.83, 0, 0], [0, 7.83, 0], [0, 0, 8.45]], "born_charges_e": [{"site": "Ca", "mean": 2.33, "tensor": [[2.58, 0, 0], [0, 2.58, 0], [0, 0, 1.83]]}, {"site": "La", "mean": 4.39, "tensor": [[3.89, 0, 0], [0, 3.89, 0], [0, 0, 5.39]]}, {"site": "Cu", "mean": 3.41, "tensor": [[3.76, 0, 0], [0, 3.76, 0], [0, 0, 2.73]]}, {"site": "O1", "mean": -1.21, "tensor": [[-1.17, 0, 0], [0, -1.17, 0], [0, 0, -1.28]]}, {"site": "O2", "mean": -3.3, "tensor": [[-2.33, 0, 0], [0, -2.33, 0], [0, 0, -5.23]]}, {"site": "O3", "mean": -2.53, "tensor": [[-4.06, 0, 0], [0, -1.96, 0], [0, 0, -1.58]]}]}, "structure": {"cell": {"a": 3.813, "c": 20.207}, "sites": [["Ca", "2a", 0, 0, 0], ["La", "4e", 0, 0, 0.1781], ["Cu", "4e", 0, 0, 0.4063], ["O", "2b", 0, 0, 0.5], ["O", "4e", 0, 0, 0.2977], ["O", "8g", 0, 0.5, 0.0979]], "relaxed_in": "r²SCAN", "starting_structure": "a calculated one from the Alexandria database"}, "ground_state": {"method": "r²SCAN", "program": "dft", "energy_above_hull_meV_per_atom": 70, "magnetic_order": "antiferromagnetic"}, "notes_on_the_results": {"notes": ["Where the gap without exact exchange is narrow or closed, as it is here, HSE06's electronic permittivity can be far off.", "The remaining notes are on the crystal's structure and ground state.", "Without a U, the gap in r²SCAN of a compound with moments on an open d shell can be several times too narrow."]}, "run_times": {"this_property": ["HSE06 single point (24 atoms, 36 k-points, spin-polarised): 88 s on 16 vCPUs (Intel Xeon).", "HSE06 DFPT permittivity and Born charges with their ground state (24 atoms, 36 k-points, further k-points of its own for the field's response, spin-polarised): 19 min on 32 vCPUs (Intel Xeon).", "Together these used 11 vCPU-hours."]}}